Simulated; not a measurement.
{"formula": "CuAl5S8", "space_group": "F-43m", "property": "orbital make-up of the electronic states", "method": {"name": "r²SCAN, with Löwdin's projections of the states", "program": "our DFT code", "known_error": "In our tests on 61 crystals, our DFT code and VASP agreed within 0.05 eV on a centre and 1 point on a share nine times in ten, but another choice of orbitals often changes a share by 10 to 60% of itself, and typically moves a centre by 0.1 eV, or by 0.3 for an early metal's d and 0.7 for a metal's p."}, "notes": ["Our DFT code projects the states on free atoms' orbitals, made orthogonal by Löwdin's method, and our own script averages over energy, so counts and shares are approximate.", "A shell's centre is the mean energy of the middle 80% of its filled states, over all its element's atoms, and its marks are the means around their 10% and 90% points. Its count includes its share of the bonds, so a formally empty shell has one too.", "Energies are from the valence-band top, and states are counted down to −12 eV, or −17 for Al 3p and S 3p. A shell may have gaps between its marks, so its centre is a mean and needn't be a level. Weight in a distant band can pull a mark far out, and the centre too.", "The shares of the highest filled and the lowest empty state are means over any states that are degenerate with them. Those within 0.3 eV can differ, since a flatter band nearby can outweigh that state.", "The remaining notes are on the crystal's structure and ground state.", "r²SCAN puts Cu's and Ag's filled d levels too high, so such a compound's gap is typically 0.6 to 1.1 eV too narrow, and can close."], "caution": "Some of these results are doubtful; see the notes after them.", "structure": {"cell": {"a": 9.956}, "sites": [["Cu", "4a", 0, 0, 0], ["Al", "4c", 0.25, 0.25, 0.25], ["Al", "16e", 0.6317, 0.6317, 0.6317], ["S", "16e", 0.3832, 0.3832, 0.3832], ["S", "16e", 0.8683, 0.8683, 0.8683]], "relaxed_in": "r²SCAN", "starting_structure": "a calculated one from the Materials Project"}, "values": {"filled_shells": {"Cu 3d": {"electrons_per_atom": 9.8, "centre_eV": -1.29, "lower_mark_eV": -3.3, "upper_mark_eV": -0.2}, "Al 3p": {"electrons_per_atom": 1.7, "centre_eV": null, "lower_mark_eV": null, "upper_mark_eV": -2.5}, "S 3p": {"electrons_per_atom": 4.7, "centre_eV": -3.57, "lower_mark_eV": -6.4, "upper_mark_eV": -1.4}}, "shares_within_0.3_eV_of_the_valence_band_top_percent": {"Cu 3d": 50, "S 3p": 43, "Al 3p": 2, "the rest": 5}, "shares_within_0.3_eV_of_the_conduction_band_bottom_percent": {"Al 3p": 25, "S 3p": 16, "Cu 3d": 4, "the rest": 55}, "shares_of_the_highest_filled_state_percent": {"S 3p": 47, "Cu 3d": 45, "Al 3p": 2, "the rest": 5}, "shares_of_the_lowest_empty_state_percent": {"Al 3p": 26, "S 3p": 18, "Cu 3d": 6, "the rest": 50}}, "ground_state": {"method": "r²SCAN", "program": "our DFT code", "energy_above_hull_meV_per_atom": 0, "magnetic_order": "none"}, "notes_on_the_results": {"notes": ["Part of Al 3p lies far down, among the s bands, which pull its lower mark down to −14.1 eV, and can pull its centre too, which comes out at −7.41 eV, so neither is given as a value.", "The rest of the states lies in shells that aren't named, such as most elements' outer s, or in no orbital, as between the atoms. At the conduction-band bottom it is so large that the named shells are a poor description. Most metals' empty p shells aren't projected on, so their neighbours' counts and shares take in part of that weight."]}, "run_times": {"this_property": ["Our DFT code, r²SCAN single point with density of states (14 atoms, 5×5×5 k-mesh, 10×10×10 k-mesh for the density of states): 10 s on 16 vCPUs (AMD EPYC)."]}}